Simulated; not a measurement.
{"formula": "Ni14PdPt", "space_group": "Amm2", "property": "magnetic ground state among collinear orders", "method": {"name": "r²SCAN", "program": "dft", "known_error": "On metals of V to Ni other than oxides and halides in our tests, it told rightly whether a magnet has a net moment or is an antiferromagnet in 82 of 96, made strong magnets' net moments 14% too large on average, and gave moments to 13 of 22 that have no magnetic order. Its competing phases and elements may have used any of our builds. Put on one zero, their energies agreed within 0.13 meV per atom in nine of ten, but about one magnetic run in fifty ended in another state."}, "notes": ["The moments are spins alone, and a site's is that within a sphere whose radius is about 0.4 of its atom's shortest bond.", "A label such as Ni1 counts that element's sites, in the structure's order.", "The values with spin–orbit coupling rest on a further run, with no atom moved and the spins started along c. All the others leave it out.", "Moments that are too large can reverse the polarisation's sign, as they do in iron.", "In our tests r²SCAN made most magnetic metals' net moments too large, a few by over half. A weak moment can be several times too large, and even a large one may not be real."], "caution": "Some of these results are doubtful; see the notes after them.", "structure": {"cell": {"a": 8.205, "b": 5.091, "c": 8.66}, "sites": [["Ni", "2a", 0, 0, -0.0002], ["Ni", "2a", 0, 0, 0.5], ["Ni", "4c", 0.243, 0, 0.1657], ["Ni", "4c", 0.2445, 0, 0.6656], ["Ni", "4d", 0, 0.2494, 0.7492], ["Ni", "4e", 0.5, 0.2499, 0.0863], ["Ni", "8f", 0.24, 0.2498, 0.9198], ["Pd", "2b", 0.5, 0, 0.3371], ["Pt", "2b", 0.5, 0, 0.8372]], "relaxed_in": "r²SCAN", "starting_structure": "a calculated one from the Alexandria database"}, "values": {"magnetic_order": "ferromagnetic", "kind_of_order_is_decided_in_this_method": true, "net_moment_μB_per_formula_unit": 11.13, "magnetisation_T": 0.72, "site_moments_μB": {"Ni1": 0.79, "Ni2": 0.78, "Ni3": 0.92, "Ni4": 0.88, "Ni5": 0.78, "Ni6": 0.76, "Ni7": 0.85, "Pd": 0.27, "Pt": 0.31}, "spin_polarisation_at_fermi_level_percent": -67, "with_spin_orbit": {"sizes_of_spin_moments_μB": {"Ni": {"from": 0.75, "to": 0.93}, "Pd": 0.26, "Pt": 0.3}, "net_spin_moment_μB_per_formula_unit": 11.19}, "without_it_on_the_same_k_points": {"sizes_of_spin_moments_μB": {"Ni": {"from": 0.76, "to": 0.93}, "Pd": 0.27, "Pt": 0.3}, "net_spin_moment_μB_per_formula_unit": 11.26}, "list_of_orders": [{"order": "parallel spins", "energy_meV_per_magnetic_atom": 0}, {"order": "spins opposed in none of the Ni1–Ni3 pairs at 2.46 Å and all of the Ni5–Ni7 pairs at 2.46 Å", "energy_meV_per_magnetic_atom": 58}, {"order": "spins opposed in all of the Ni1–Ni3 pairs at 2.46 Å and none of the Ni5–Ni7 pairs at 2.46 Å", "energy_meV_per_magnetic_atom": 74}]}, "ground_state": {"method": "r²SCAN", "program": "dft", "energy_above_hull_meV_per_atom": 46}, "notes_on_the_results": {"notes": ["By their coarse meshes of k-points, the list's energies can be several meV off.", "The polarisation is averaged over about 0.1 eV, and is negative since it favours the minority spin.", "This is the lowest state found from 51 collinear starts. The list's distances and energies, per Ni, are from rougher runs with fewer k-points, on the structure relaxed from parallel spins. With the two compared states relaxed and with the full k-points, the best other state lies 57 meV per Ni higher. The list leaves out further states, from +101 up."]}}